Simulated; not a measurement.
{"formula": "Y6CoZn", "space_group": "I4/mmm", "property": "a calculation that gave no result", "of": {"calculation": "magnetocrystalline anisotropy", "settings": {"functional": "r2SCAN", "self-consistent": false}}, "method": {"name": "magnetocrystalline anisotropy, for the crystal as relaxed in r²SCAN", "program": "dft"}, "notes": ["The remaining notes are on the crystal's structure and ground state.", "r²SCAN puts the magnetic metals Cr, Fe and Co too low in energy beside many of their compounds, so one that has been made can seem unstable, most of all where that element is among its competing phases.", "A non-collinear magnetic order, of which none was calculated, may be lower.", "r²SCAN can give a metal moments that are too large, or that the real one lacks, and can choose the wrong order."], "caution": "The crystal's structure or ground state is in some doubt; see the notes after the results.", "structure": {"cell": {"a": 4.99, "c": 17.754}, "sites": [["Y", "4e", 0, 0, 0.2505], ["Y", "8g", 0, 0.5, 0.0954], ["Co", "2a", 0, 0, 0], ["Zn", "2b", 0, 0, 0.5]], "relaxed_in": "r²SCAN", "starting_structure": "a calculated one from the Alexandria database"}, "ground_state": {"method": "r²SCAN", "program": "dft", "energy_above_hull_meV_per_atom": 54, "magnetic_order": "antiferromagnetic"}, "notes_on_the_results": {"notes": ["The anisotropy is not settled, since the spins' response to spin–orbit coupling could not be solved.", "The remaining notes are on the crystal's structure and ground state.", "In its magnetic order, a distortion strains the crystal by up to 0.5% and shifts atoms by up to 0.05 Å, which is averaged out in the structure that is given."]}, "run_times": {"this_calculation": ["r²SCAN single point with force-theorem magnetic anisotropy (16 atoms, 96 k-points, spin-polarised): 4.1 min on 16 vCPUs (Intel Xeon).", "pymatgen, Ewald sums of magnetic dipoles: 1 s on 4 vCPUs (AMD EPYC).", "r²SCAN single point with force-theorem magnetic anisotropy, stopped by an error (16 atoms, 96 k-points, 768-point k-mesh for the non-self-consistent bands, spin-polarised): 16 min on 16 vCPUs (Intel Xeon).", "Together these used 5.4 vCPU-hours."]}}